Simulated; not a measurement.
{"step": "Ru(CH3C(O)CHC(CH2)O)(acac)2* → Ru(acac)2* + CH3C(O)CHC(CH2)O*", "abbreviations": {"acac": "acetylacetonate, C5H7O2"}, "face": "RuAl(110)", "about": "Part of a network of reactions for the thermal atomic layer deposition of RuAl on itself. The slab was cut from the crystal at rev-vdW-DF2's lattice (a = 2.993 Å), and is 6.3 Å thick, with its lowest 50% of atoms held and Al and Ru outermost. In rev-vdW-DF2 its surface energy is 42% above that of the lowest face that was tried, (100), at chemical potentials midway between those of the film's equilibria with its two neighbouring solids. In rev-vdW-DF2's tests of this slab with Cl, CO and an adatom, a finer k-mesh than the energies' moved an energy of adsorption by up to 0.007 eV (0.4%), a wider cell (where the site was the same) by 0.01 eV (0.6%), and more held layers by 0.05 eV (2.7%), where the percentages are of those energies' mean size. The clean slab has no moment in rev-vdW-DF2, but r²SCAN+rVV10 has a magnetic state that is 1 meV an atom lower, which isn't used.", "method": "Plane-wave PAW DFT in our DFT code. rev-vdW-DF2 made the structures and vibrations, from starts that learned potentials proposed, and r²SCAN+rVV10, optB88-vdW and RPBE are single points on those structures. optB88-vdW is close kin to rev-vdW-DF2, so their agreement shows little, and RPBE has no dispersion, so it binds large fragments too weakly. A star marks what is adsorbed. Each fragment is alone in its cell on a clean face, where a film that grows is crowded and rough. Energies are electronic, with no zero-point energy unless they say so. The slab is Al56Ru56, with its lowest 56 atoms held, in a cell of 1.77 nm² by 25 Å, with a dipole correction. Its k-mesh is 2×2 shifted for structures and 3×3 shifted for energies, which are extrapolated from a Gaussian smearing of 0.2 eV. Each energy had a search for lower electronic states. rev-vdW-DF2's also tested for a magnet, and the other methods have spin only where it found one. Wavenumbers are with the slab held still, so by the reduced mass the stretch of a bond to one of its atoms is too low, by up to about half where that atom is much the lighter. Reactants and products are each at their lowest found, and apart, from runs that aren't among those timed here. Atoms count as bonded within 1.22 times the sum of their covalent radii plus 0.1 Å, and hollows of different stacking aren't told apart.", "search": "The learned potential PET-MAD began 32 scans, and refined the lowest, which it also tried at 24 other places. Another learned potential climbed from 32 copies of the lowest tops. DFT tried 1 of the lowest paths, and a lower one may exist. Moves between sites and conformers are taken to be faster than the step. One calculator jumped between all these structures, which is the likely cause of any warning on its trajectory's energy.", "known_errors": ["Against 15 barriers of small molecules on Ru, Rh, Ir and NiAl, derived from measurements (three are those of functionals that match molecular beams, one of them RPBE), the mean absolute error was 0.41 eV (46% of the mean size) in rev-vdW-DF2, 0.50 (55%) in r²SCAN+rVV10, 0.35 (39%) in optB88-vdW and 0.16 (18%) in RPBE. On average rev-vdW-DF2 put the 7 from the gas 0.56 eV (77%) too low, the 5 splittings on the surface 0.29 eV (31%) too low and the 3 recombinations 0.28 eV (22%) too high. In rev-vdW-DF2, 29 differences between them of over 0.2 eV (0.87 on average) were 58% off, and 86% had the right sign. So rev-vdW-DF2 missed our pass mark (0.2 eV and 25%, with differences under 50% off and 85% right in sign). RPBE met it. Trends between faces are barely tested. No measured case had a halogen, a precursor or a large ligand, or was on Mo or a silicide.", "In all 26 whole reactions that were checked against tabulated enthalpies (of metal halides, carbonyls and RuO₄), all four methods put the way from the gaseous precursor to the film too far uphill, by a mean 1.6 to 1.9 eV a molecule (47% to 57% of the mean size). Their spread doesn't show this error, and how it's shared among the steps is unknown.", "A random 162 steps were searched again on PET-MAD alone, about three times as hard and from another seed. In rev-vdW-DF2 its top was over 0.1 eV lower (about 14% of a typical barrier) in 24, and that much higher in 11. Only 10 of the lower ones were converged saddles that lead to the products, and those were at most 0.5 eV lower.", "As a test of the program alone, VASP made r²SCAN+rVV10 single points on the same structures for 1099 steps of smaller fragments without spin. Its barriers differed from our DFT code's by a mean 0.004 eV (0.6% of their mean size), and by at most 0.03."], "outcome": "The top is a saddle that was converged on DFT's forces, with a negative curvature along its mode. DFT relaxations from its two sides gave the structures before and after it. Those could stop at 0.05 eV/Å, so either may be a shelf and no true minimum. The saddle's mode hardly changes the reacting Ru–O distance, so it's mainly another motion, such as a turn, a slide or an approach to the slab.", "top_above_the_reactants_eV": {"rev-vdW-DF2": 1.25, "r²SCAN+rVV10": 1.31, "optB88-vdW": 1.22, "RPBE": 0.89, "range": "0.42 eV, 36% of their mean size (0.09 eV without RPBE)"}, "reaction_energy_eV": {"rev-vdW-DF2": -0.76, "r²SCAN+rVV10": -0.76, "optB88-vdW": -0.66, "RPBE": -0.87, "range": "0.21 eV, 28% of their mean size (0.10 eV without RPBE)", "signs": "agree"}, "rates": {"about": "By transition-state theory, at kT/h over the highest in free energy of the top and the two sides, with no tunnelling, diffusion or count of equivalent paths. Where two fragments meet, a constant is per site, and is to be multiplied by both coverages. The adsorbate's atoms vibrate harmonically on a rigid slab, with imaginary modes and those under 50 cm⁻¹ raised to that, which understates the entropy of what is loosely bound.", "°C": [200, 300, 400], "forward": {"rev-vdW-DF2_zero_point_change_to_the_top_eV": -0.03, "rev-vdW-DF2_prefactor_over_the_top_at_300_°C_per_s": "3.2e+13", "log10_rate_constant_per_s": {"rev-vdW-DF2": [0.5, 2.8, 4.4], "r²SCAN+rVV10": [-0.2, 2.2, 4.0], "optB88-vdW": [0.7, 3.0, 4.6], "RPBE": [4.3, 5.9, 7.1], "range": [4.5, 3.7, 3.1], "range_without_RPBE": [0.9, 0.8, 0.6]}}, "backward": {"rev-vdW-DF2_zero_point_change_to_the_top_eV": -0.04, "rev-vdW-DF2_prefactor_over_the_top_at_300_°C_per_s": "3.0e+14", "log10_rate_constant_per_s": {"rev-vdW-DF2": [-6.6, -2.9, -0.2], "r²SCAN+rVV10": [-7.3, -3.4, -0.7], "optB88-vdW": [-5.2, -1.7, 0.8], "RPBE": [-4.0, -0.6, 1.7], "range": [3.3, 2.8, 2.4], "range_without_RPBE": [2.1, 1.7, 1.5]}}}, "in_rev-vdW-DF2": {"apart": {"Ru(CH3C(O)CHC(CH2)O)(acac)2*": "Ru to 2 Al and 1 Ru; C to 1 Ru (×7); C to 1 Al and 1 Ru (×2); O to 1 Al (×2); O to 1 Al and 1 Ru (×2)", "Ru(acac)2*": "Ru to 2 Al and 2 Ru; C to 1 Ru (×5); O to 1 Ru (×2); O to 1 Al; O to 1 Al and 1 Ru", "CH3C(O)CHC(CH2)O*": "C to 1 Al and 1 Ru; C to 1 Ru (×3); O to 1 Al; O to 2 Al and 1 Ru"}, "along_the_path": {"before": {"eV_against_the_top_on_the_structures_mesh": -0.07, "parting_Ru1–O14_Å": 2.29, "bonded": "Ru to 2 Al and 2 Ru; C to 1 Ru (×7); O to 2 Al and 1 Ru; O to 1 Al and 1 Ru (×2); C to 1 Al and 1 Ru; O to 1 Al"}, "top": {"eV_against_the_top_on_the_structures_mesh": 0.0, "parting_Ru1–O14_Å": 2.39, "bonded": "Ru to 2 Al and 2 Ru; C to 1 Ru (×7); O to 2 Al and 1 Ru; O to 1 Al and 1 Ru; O to 1 Ru; C to 1 Al and 1 Ru; O to 1 Al"}, "after": {"eV_against_the_top_on_the_structures_mesh": -1.49, "parting_Ru1–O14_Å": 4.38, "bonded": "Ru to 2 Al and 2 Ru; C to 1 Ru (×7); O to 2 Al and 1 Ru; C to 1 Al and 1 Ru; O to 1 Al and 1 Ru; O to 1 Ru; O to 1 Al"}}, "at_the_top": {"bonds_to_the_slab_Å": {"Ru1–Ru(s)": [2.26, 2.82], "Ru1–Al(s)": [2.59, 3.14], "C2–Ru(s)": [2.26], "C5–Ru(s)": [2.11], "O6–Al(s)": [2.13, 2.23], "O6–Ru(s)": [2.19], "C7–Ru(s)": [2.18], "C9–Ru(s)": [2.31], "O14–Al(s)": [1.88], "O14–Ru(s)": [2.21], "C21–Ru(s)": [2.32], "C23–Ru(s)": [2.22], "O28–Ru(s)": [2.09], "C33–Ru(s)": [2.29], "C33–Al(s)": [2.37], "O34–Al(s)": [1.96], "C35–Ru(s)": [2.28]}, "own_bonds_Å": {"C2–C5": 1.43, "C5–O6": 1.38, "C5–C7": 1.47, "C7–C9": 1.45, "C9–C10": 1.51, "Ru1–O14": 2.39, "C9–O14": 1.46, "C15–C19": 1.51, "Ru1–O20": 2.22, "C19–O20": 1.26, "C19–C21": 1.46, "C21–C23": 1.45, "C23–C24": 1.52, "C23–O28": 1.36, "C29–C33": 1.52, "Ru1–O34": 2.16, "C33–O34": 1.41, "C33–C35": 1.44, "C35–C37": 1.44, "C37–C38": 1.5, "Ru1–O42": 2.09, "C37–O42": 1.27}, "bader_charge_e": -3.3, "bader_charges_e": {"Ru1": 0.52, "C2": -0.15, "C5": 0.43, "O6": -1.22, "C7": -0.11, "C9": 0.23, "C10": 0.03, "O14": -1.19, "C15": -0.01, "C19": 0.83, "O20": -1.13, "C21": -0.17, "C23": 0.5, "C24": 0.02, "O28": -1.07, "C29": 0.02, "C33": 0.29, "O34": -1.13, "C35": -0.14, "C37": 0.81, "C38": 0.01, "O42": -1.08}, "work_function_eV": {"clean": 4.91, "with_it": 3.97}, "d_band_centre_of_the_bonded_atoms_when_clean_eV": -0.83, "largest_move_of_a_slab_atom_Å": 0.3, "wavenumbers_cm-1": "62i 71 84 91 92 96 104 123 127 131 135 141 143 148 171 184 188 196 202 208 223 230 233 243 244 251 266 275 279 295 303 322 329 334 352 364 392 410 411 424 439 476 482 484 495 519 545 569 587 595 622 635 656 693 730 774 790 790 822 841 848 880 885 904 934 958 968 980 981 984 992 994 1003 1005 1014 1047 1058 1113 1162 1174 1186 1226 1232 1239 1258 1326 1333 1337 1338 1350 1372 1383 1385 1392 1402 1407 1407 1410 1413 1415 1423 1425 1431 1440 1485 1492 2833 2866 2908 2908 2933 2937 2964 2970 2986 2991 3005 3015 3018 3019 3020 3035 3035 3045 3054 3105", "structure_Å": "Ru1 0.00 0.00 1.74; C2 3.91 -3.75 2.23; H3 4.62 -2.98 2.54; H4 4.09 -4.74 2.65; C5 2.56 -3.36 1.97; O6 2.40 -2.09 1.47; C7 1.37 -4.19 2.16; H8 1.49 -5.01 2.88; C9 0.01 -3.73 1.96; C10 -1.04 -4.12 2.97; H11 -0.94 -5.18 3.25; H12 -2.06 -3.97 2.58; H13 -0.93 -3.49 3.87; O14 -0.18 -2.37 1.49; C15 -3.85 -1.08 3.49; H16 -3.75 -1.91 2.77; H17 -3.43 -1.42 4.44; H18 -4.91 -0.84 3.59; C19 -3.03 0.08 2.96; O20 -1.78 -0.03 3.07; C21 -3.76 1.21 2.40; H22 -4.80 1.21 2.75; C23 -3.23 2.54 2.15; C24 -3.80 3.66 3.00; H25 -3.53 4.65 2.59; H26 -3.35 3.58 4.01; H27 -4.89 3.60 3.09; O28 -1.91 2.67 1.85; C29 2.11 3.70 2.82; H30 1.52 4.49 2.31; H31 3.15 4.03 2.89; H32 1.68 3.57 3.83; C33 2.00 2.37 2.09; O34 0.63 2.06 1.93; C35 2.96 1.35 2.43; H36 3.93 1.74 2.76; C37 2.57 0.19 3.18; C38 3.62 -0.49 4.02; H39 3.82 0.11 4.92; H40 4.57 -0.56 3.46; H41 3.29 -1.49 4.32; O42 1.39 -0.25 3.28; Al(s) 0.92 -2.42 -0.03; Al(s) -1.68 1.04 0.06; Ru(s) 0.95 0.13 -0.31; Ru(s) -1.60 -1.55 0.01; Ru(s) 3.42 -3.41 0.05; Al(s) 3.44 -0.77 0.02; Ru(s) 0.81 -4.99 0.21; Ru(s) -4.11 1.89 0.22; Ru(s) -1.69 3.66 0.03; Al(s) 0.75 2.80 0.12; Ru(s) 3.15 1.76 0.19"}}, "notes": ["Whatever has over nine atoms other than H is in a wider cell than the rest. Each energy is taken against its own cell's clean slab."], "run_times": ["a search for a fragment's poses with the learned potential PET-MAD (154 atoms): 3,013 s on 16 vCPUs (Intel Xeon).", "a search for a step's saddles with the learned potential PET-MAD (154 atoms): 5,726 s on 16 vCPUs (Intel Xeon).", "rev-vdW-DF2 search for a saddle and its ends in our DFT code, with the learned potential PET-MAD choosing the steps, 4 runs (154 atoms): 687 to 6,567 s each on 16 vCPUs (AMD EPYC, Intel Xeon).", "rev-vdW-DF2 relaxation of a slab in our DFT code (112 atoms): 59 s on 16 vCPUs (Intel Xeon).", "rev-vdW-DF2 single point on a slab in our DFT code, with a search for lower electronic states, 3 runs (112 to 154 atoms): 43 to 1,910 s each on 16 vCPUs (AMD EPYC, Intel Xeon).", "r²SCAN+rVV10 single point on a slab in our DFT code, with a search for lower electronic states, 2 runs (112 to 154 atoms): 177 to 629 s each on 16 vCPUs (AMD EPYC, Intel Xeon).", "optB88-vdW single point on a slab in our DFT code, with a search for lower electronic states, 2 runs (112 to 154 atoms): 168 to 302 s each on 16 vCPUs (AMD EPYC, Intel Xeon).", "RPBE single point on a slab in our DFT code, with a search for lower electronic states, 2 runs (112 to 154 atoms): 69 s each on 16 vCPUs (AMD EPYC).", "searches for saddles and their ends with a learned potential, and not DFT (154 atoms): 45 s on one shared H100.", "rev-vdW-DF2 force constants of an adsorbate by finite differences in our DFT code, 7 runs (154 atoms): 1,132 to 3,278 s each on 16 vCPUs (AMD EPYC, Intel Xeon)."]}